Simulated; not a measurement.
{"formula": "Sm2As4O9", "space_group": "P-1", "property": "effective masses", "method": {"name": "r²SCAN without spin–orbit coupling or phonons, as the bare bands' conductivity masses, averaged over each edge's carriers at 300 K", "program": "Our DFT code and BoltzTraP2 26.3.1", "known_error": "We have no test with 4f electrons in the core, and in our tests against HSE06 with spin–orbit coupling, r²SCAN's mean masses were 8% off for the electrons of 12 semiconductors and 13% off for the holes of nine, which were mostly too light."}, "notes": ["A carrier's mass is the harmonic mean over directions.", "The distance to the next band is the least at one k-point, among the states within 0.1 eV of the edge.", "Real 4f levels, which are left out, can lie within the gap, and then take the place of a band edge.", "Coordinates of k are in the reciprocal axes of the conventional cell.", "The remaining notes are on the crystal's structure and ground state.", "Sm is calculated as trivalent, with its 4f electrons held in the core, so their moment and levels are left out. Its PAW file is pslibrary's, regenerated with an added f projector that was set by agreement with VASP.", "Sm's empty 4f level may really lie below the conduction band, and narrow the gap.", "The gap in r²SCAN is usually too narrow, unless a real 4f level lies inside it."], "caution": "Some of these results are doubtful; see the notes after them.", "structure": {"cell": {"a": 6.825, "b": 7.588, "c": 9.661, "alpha": 96.01, "beta": 104.06, "gamma": 104.44}, "sites": [["Sm", "2i", 0.2212, 0.0319, 0.4072], ["Sm", "2i", 0.2512, 0.5581, 0.3813], ["As", "2i", 0.1805, 0.2745, 0.0672], ["As", "2i", 0.2484, 0.4197, 0.7119], ["As", "2i", 0.3074, 0.8502, 0.705], ["As", "2i", 0.3188, 0.7408, 0.0837], ["O", "2i", 0.0032, 0.7258, 0.3306], ["O", "2i", 0.1007, 0.8215, 0.9967], ["O", "2i", 0.1278, 0.9601, 0.6261], ["O", "2i", 0.1335, 0.6036, 0.6426], ["O", "2i", 0.1782, 0.5158, 0.1183], ["O", "2i", 0.2202, 0.2494, 0.2474], ["O", "2i", 0.3433, 0.3704, 0.5604], ["O", "2i", 0.367, 0.8384, 0.2625], ["O", "2i", 0.4094, 0.8323, 0.5522]], "relaxed_in": "r²SCAN", "starting_structure": "a calculated one from the Materials Project"}, "values": {"electron_mass_mₑ": 2.0, "electron_masses_by_direction_mₑ": {"at 26° from [110]": 1.3, "at 15° from the normal to the ab plane": 2.2, "at 19° from [1−10]": 4.2}, "electron_density_of_states_mass_mₑ": 2.2, "effective_density_of_conduction_states_at_300_K_per_cm3": 8.4e+19, "conduction_bottom_at": "Γ", "distance_to_the_next_conduction_band_eV": 0.23, "hole_mass_mₑ": 2.1, "hole_masses_by_direction_mₑ": {"at 9° from the normal to the ab plane": 0.95, "at 10° from b": 4.4, "at 20° from the normal to the bc plane": 5.8}, "hole_density_of_states_mass_mₑ": 4.0, "effective_density_of_valence_states_at_300_K_per_cm3": 2e+20, "valence_top_at": "near k = (0.3, 0.02, 0.14)", "distance_to_the_next_valence_band_eV": 0.09}, "ground_state": {"method": "r²SCAN", "program": "our DFT code", "energy_above_hull_meV_per_atom": 2, "magnetic_order_without_4f_moments": "none"}, "notes_on_the_results": {"notes": ["HSE06 puts the valence top at zone-boundary point k = (0.5, 0, 0), so the holes' masses may differ from these."]}, "run_times": {"this_property": ["Our DFT code, r²SCAN single point with band energies, 6 runs (30 atoms, 24 k-points): from 11 s (bands at 1 k-point) to 56 s (bands at 320 k-points) on 16 vCPUs (AMD EPYC), summing to 4.2 min.", "BoltzTraP2, band interpolation and Boltzmann transport (30 atoms, 7 bands, 575 irreducible k-points): 9 s on 4 vCPUs (AMD EPYC).", "Together these used 68 vCPU-minutes."]}}